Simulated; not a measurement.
{"formula": "NaBaScSi2O7", "space_group": "P2_1/m", "property": "Seebeck coefficient against doping and temperature", "of": {"carriers": "holes"}, "method": {"name": "Boltzmann equation at a constant relaxation time, on r²SCAN's bands with spin–orbit coupling", "program": "The DFT code and BoltzTraP2 26.3.1", "known_error": "In our only tests with gaps over 1 eV in r²SCAN, on three oxides and TiCoSb, whose gaps reach 2.2 eV, it fell short of all 14 measured coefficients, typically by a third."}, "notes": ["BoltzTraP2 interpolated the bands from 145 k-points that symmetry leaves distinct, and misses further points near the edges by about 2 meV.", "Each mass is that of one parabolic band with as many holes and the same conductivity or Seebeck coefficient.", "The values without an axis are for grains of all orientations side by side. In so low a symmetry the axes are the conductivity's principal ones, which are found anew at each doping and temperature.", "While one sign of carrier conducts, the coefficient depends on how the relaxation time changes with energy, and not on its length. The second set of values has scattering in proportion to the density of states, which in doped crystals missed measurements by more, nearly always falling short, and sometimes had the wrong sign.", "Doping only moves the Fermi level in the static crystal's bands, which is crude at 10²¹ per cm³. Phonon drag and polarons are left out, and whether the crystal can be so doped or so heated isn't calculated.", "The remaining notes are on the crystal's structure and ground state.", "The gap in r²SCAN is typically 20 to 30% too narrow, by our tests."], "caution": "Some of these results are doubtful; see the notes after them.", "structure": {"cell": {"a": 6.84, "b": 5.637, "c": 8.822, "beta": 109.45}, "sites": [["Na", "2e", 0.2285, 0.25, 0.0042], ["Ba", "2e", 0.206, 0.25, 0.5343], ["Sc", "2e", 0.8001, 0.25, 0.7335], ["Si", "2e", 0.5522, 0.25, 0.3193], ["Si", "2e", 0.8584, 0.25, 0.1562], ["O", "2e", 0.6129, 0.25, 0.1515], ["O", "2e", 0.763, 0.25, 0.4752], ["O", "2e", 0.8645, 0.25, 0.9757], ["O", "4f", 0.036, 0.5092, 0.7489], ["O", "4f", 0.4183, 0.0139, 0.3146]], "relaxed_in": "r²SCAN", "starting_structure": "a measured one from the Crystallography Open Database"}, "values": {"net_doping_per_cm3": [1e+18, 1e+19, 1e+20, 1e+21], "seebeck_coefficient_microvolt_per_K": {"300 K": [689, 491, 296, 116], "600 K": [766, 568, 370, 178], "900 K": [811, 612, 414, 219]}, "seebeck_coefficient_with_scattering_by_density_of_states_microvolt_per_K": {"300 K": [620, 423, 234, 83], "600 K": [716, 518, 321, 132], "900 K": [764, 566, 368, 174]}, "seebeck_coefficient_by_axis_microvolt_per_K": {"best conducting": {"300 K": [697, 499, 302, 113], "600 K": [758, 560, 361, 164], "900 K": [794, 596, 397, 200]}, "second": {"300 K": [672, 474, 279, 106], "600 K": [772, 574, 377, 198], "900 K": [837, 639, 442, 250]}, "third": {"300 K": [690, 492, 298, 134], "600 K": [782, 584, 386, 189], "900 K": [815, 617, 418, 222]}}, "conductivity_over_relaxation_time_1e18_per_ohm_m_s": {"300 K": [0.0096, 0.096, 0.94, 8.0], "600 K": [0.0069, 0.069, 0.68, 6.1], "900 K": [0.0051, 0.051, 0.51, 4.7]}, "conductivity_over_relaxation_time_by_axis_1e18_per_ohm_m_s": {"best conducting": {"300 K": [0.016, 0.16, 1.5, 14], "600 K": [0.011, 0.11, 1.1, 9.8], "900 K": [0.0078, 0.078, 0.77, 6.9]}, "second": {"300 K": [0.0078, 0.078, 0.75, 5.7], "600 K": [0.0053, 0.053, 0.52, 4.6], "900 K": [0.0042, 0.042, 0.42, 4.0]}, "third": {"300 K": [0.0054, 0.054, 0.53, 4.5], "600 K": [0.0043, 0.043, 0.42, 3.9], "900 K": [0.0033, 0.033, 0.33, 3.1]}}, "fermi_level_below_the_valence_band_top_eV": {"300 K": [-0.14, -0.08, -0.02, 0.06], "600 K": [-0.35, -0.23, -0.11, 0.03], "900 K": [-0.58, -0.4, -0.22, -0.03]}, "conductivity_mass_in_electron_masses": {"300 K": [2.9, 2.9, 3.0, 3.5], "600 K": [4.1, 4.1, 4.1, 4.6], "900 K": [5.5, 5.5, 5.5, 6.0]}, "seebeck_mass_in_electron_masses": {"300 K": [4.5, 4.5, 4.6, 4.3], "600 K": [4.1, 4.1, 4.1, 3.9], "900 K": [3.9, 3.9, 3.9, 3.8]}, "highest_power_factor_over_relaxation_time_1e10_W_per_m_K2_s": {"300 K": 12, "600 K": 19, "900 K": 22}, "doping_at_that_power_factor_per_cm3": {"300 K": 5e+20, "600 K": 1e+21, "900 K": 1e+21}, "seebeck_coefficient_at_that_power_factor_microvolt_per_K": {"300 K": 167, "600 K": 181, "900 K": 219}, "gap_of_these_bands_eV": 5.37}, "ground_state": {"method": "r²SCAN", "program": "dft", "energy_above_hull_meV_per_atom": 0, "magnetic_order": "none"}, "notes_on_the_results": {"notes": ["The bands have a gap of 5.37 eV, against a gap of 5.37 eV without spin–orbit coupling.", "Within 0.3 eV of their top, the valence bands have maxima at Γ (one valley), at the zone-boundary point k = (0.5, 0, 0) (one valley, 0.01 eV lower), at the zone-boundary point k = (0.5, 0, 0) (one valley, 0.05 eV lower), at the zone-boundary point k = (0.5, 0, −0.5) (one valley, 0.17 eV lower) and further off at other points. Here k is in the reciprocal axes of the conventional cell. Valleys with a barrier of under 15 meV between them count as one.", "The highest power factor is sought among the dopings of 10¹⁷ to 10²¹ per cm³ that give the coefficient the carriers' own sign, and leave the Fermi level within 0.5 eV of the gap. At 900 K it is still rising at one of those limits."]}, "run_times": {"this_property": ["r²SCAN+SOC single point with band energies, 3 runs (24 atoms, 36 k-points): from 35 s (bands at 34 k-points) to 87 s (bands at 101 k-points) on 16 vCPUs (Intel Xeon), summing to 2.6 min.", "BoltzTraP2, band interpolation and Boltzmann transport (24 atoms, 22 bands, 145 irreducible k-points): 8 s on 4 vCPUs (AMD EPYC).", "BoltzTraP2, band interpolation and search for valleys (24 atoms, 22 bands, 145 irreducible k-points): 4 s on 4 vCPUs (AMD EPYC).", "Together these used 43 vCPU-minutes."]}}